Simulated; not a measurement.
{"formula": "Ba4TiN4", "space_group": "P-1", "property": "band gap", "method": {"name": "HSE06, without phonons or spin–orbit coupling, but for the values that name the coupling", "program": "dft", "known_error": "In our tests on 150 semiconductors to which it gave 1 to 4 eV, HSE06 missed the measured gap by 0.3 eV on average, and was up to about 1 eV too narrow in ionic ones."}, "notes": ["HSE06's band edges were sought on its k-mesh, at points where the ground state's bands lie at or near their edges, and where its own levels pointed to a narrower gap. So a place that symmetry doesn't fix is usually taken from those bands, and is only rough.", "Coordinates of k are in the reciprocal axes of the conventional cell."], "values": {"band_gap_eV": 1.67, "gap_type": "indirect, but nearly direct", "valence_top_at": "zone-boundary point k = (0.5, 0.5, 0)", "conduction_bottom_at": "near k = (0.55, 0.44, 0.22)", "least_direct_gap_eV": 1.69, "least_direct_gap_at": "zone-boundary point k = (0.5, 0.5, 0)", "band_gap_with_spin_orbit_eV": 1.67}, "structure": {"cell": {"a": 6.716, "b": 6.79, "c": 9.646, "alpha": 72.2, "beta": 79.42, "gamma": 66}, "sites": [["Ba", "2i", 0.2114, 0.005, 0.0617], ["Ba", "2i", 0.2471, 0.7304, 0.4604], ["Ba", "2i", 0.2697, 0.0766, 0.6542], ["Ba", "2i", 0.2914, 0.5245, 0.8797], ["Ti", "2i", 0.2312, 0.3381, 0.2562], ["N", "2i", 0.035, 0.1746, 0.3177], ["N", "2i", 0.0755, 0.6388, 0.1373], ["N", "2i", 0.4004, 0.3141, 0.4113], ["N", "2i", 0.4591, 0.1807, 0.1267]], "relaxed_in": "r²SCAN", "starting_structure": "a calculated one from the Materials Project"}, "ground_state": {"method": "r²SCAN", "program": "dft", "energy_above_hull_meV_per_atom": 44, "band_gap_eV": 1.13, "magnetic_order": "none"}, "notes_on_the_results": {"notes": ["At their nearest, the two edges' k-points lie 0.19 Å⁻¹ apart.", "Spin–orbit coupling doesn't change the gap in r²SCAN on this structure, and so is taken not to change HSE06's."]}, "run_times": {"this_property": ["HSE06 single point with band energies (18 atoms, 48 k-points, bands at 5 k-points): 34 s on 32 vCPUs (AMD EPYC).", "r²SCAN+SOC single point with band energies (18 atoms, 24 k-points, with a search for the band edges over many further k-points): 25 s on 16 vCPUs (AMD EPYC).", "Together these used 25 vCPU-minutes.", "Of these, the runs added for a study of the band edges with spin–orbit coupling (methods run: r²SCAN+SOC) used 6.7 vCPU-minutes.", "A calculation may also rest on runs that weren't added for it."]}}